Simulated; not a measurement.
{"formula": "Ti3C2N", "space_group": "Immm", "property": "pair of antisites", "of": {"defect": "C and N on each other's sites", "charge": 0}, "method": {"name": "r²SCAN supercell, relaxed in a fixed cell", "program": "dft", "known_error": "It wasn't checked against measurement; in our tests larger cells changed it by up to 0.52 eV, and may change it by more where the two atoms aren't neighbours or leave their sites."}, "notes": ["Two nearby atoms of unlike elements, from among C and N, were exchanged in a supercell of 96 atoms that repeats every 10.5 Å, and all atoms were relaxed in the fixed cell."], "caution": "Some of these results are doubtful; see the notes after them.", "structure": {"cell": {"a": 3.035, "b": 4.291, "c": 9.117}, "sites": [["Ti", "2a", 0, 0, 0], ["Ti", "4i", 0, 0, 0.3326], ["C", "4j", 0.5, 0, 0.1672], ["N", "2d", 0.5, 0, 0.5]], "relaxed_in": "r²SCAN", "starting_structure": "a calculated one from the Alexandria database"}, "values": {"energy_to_exchange_two_nearby_atoms_eV": 0.06}, "ground_state": {"method": "r²SCAN", "program": "dft", "energy_above_hull_meV_per_atom": 0, "magnetic_order": "none"}, "notes_on_the_results": {"notes": ["The pair is C–N (3.03 Å), whose exchange takes 0.06 eV.", "The mean distance to the atoms that were nearest to each site goes from 2.15 to 2.15 Å with N on C's site (6 Ti) and from 2.15 to 2.14 Å with C on N's site (6 Ti).", "A learned potential (PET-OMat) gave DFT its first guess, and found no other low minimum by pushing the atoms around this pair, leaving aside any in which it goes back. The relaxation kept any symmetry that the pair has, which may be all that stops its atoms from going back."]}, "run_times": {"this_property": ["The learned potential PET-OMat, relaxations of a supercell with an antisite pair (96 atoms, 1 defect position): 22 s on 16 vCPUs (AMD EPYC).", "r²SCAN relaxation in a fixed cell, 2 runs (96 atoms, 3×3×3 k-mesh, 4 steps): 71 to 91 s each on 16 vCPUs (Intel Xeon).", "r²SCAN single point, 4 runs: from 45 s (6 atoms, 3,072 k-points) to 3.5 min (96 atoms, 192 k-points) on 16 vCPUs (Intel Xeon), summing to 9.0 min.", "r²SCAN single point (6 atoms, 432 k-points): 7 s on 4 vCPUs (Intel Xeon).", "Together these used 3.2 vCPU-hours.", "Its runs, timed or not, include those on the perfect crystal."]}}